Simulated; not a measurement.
{"formula": "InAs", "space_group": "F-43m", "property": "infrared spectrum", "method": {"name": "r²SCAN+rVV10, from the harmonic vibrations at Γ and the Born charges, with the response to a field in r²SCAN", "program": "dft", "known_error": "In our tests of r²SCAN on 200 measured infrared and Raman lines of 41 crystals, half of the frequencies were within 1.6% and nine in ten within 7%, soft ones worst, but no intensity was compared with a measurement."}, "notes": ["By symmetry, the optical modes are T2, seen in both Raman and infrared spectra.", "The lines are at their harmonic, transverse frequencies. Stability away from Γ wasn't calculated. Intensities are areas, averaged over directions and for a mole of the formula as it's written. A relative one has the largest as 100. Only the main shares of the kinetic energy are given."], "caution": "Some of these results are doubtful; see the notes after them.", "values": {"infrared_active_lines": 1, "strongest_line_cm-1": null}, "structure": {"cell": {"a": 6.083}, "sites": [["In", "4a", 0, 0, 0], ["As", "4c", 0.25, 0.25, 0.25]], "relaxed_in": "r²SCAN+rVV10", "starting_structure": "a measured one from the Crystallography Open Database"}, "measured": ["The measured highest Raman-active phonon that isn't an LO mode is 217 cm⁻¹, at room temperature, by Raman scattering (Liu et al., arXiv:1704.04770, 2017).", "A measured frequency includes anharmonicity, which a harmonic one leaves out, and a mode that the measurement doesn't see can lie higher."], "ground_state": {"method": "r²SCAN+rVV10", "program": "dft", "energy_above_hull_meV_per_atom": 0, "magnetic_order": "none"}, "notes_on_the_results": {"notes": ["In r²SCAN+rVV10 the least direct gap is only 0.13 eV, which is too small for us to rely on the response to a field. So the spectrum's numbers are only as calculated, and none but the number of lines counts as a value.", "The measured lines, matched by symmetry and order, are from Liu et al. (arXiv:1704.04770; at 300 K).", "The Born charges, as means over directions and each element's atoms, are 2.59 for In and −2.59 for As. A flat surface's strongest phonon polariton, at which the permittivity is −1, lies at 233 cm⁻¹.", "The highest longitudinal wave lies at 235 cm⁻¹.", "The remaining notes are on the crystal's structure and ground state.", "In r²SCAN+rVV10, a gap as narrow as this crystal's is often half the real one, or less."]}, "run_times": {"this_property": ["r²SCAN+rVV10 finite-difference Γ-point phonons with their ground state (2 atoms, 9×9×9 k-mesh): 21 s on 4 vCPUs (Intel Xeon).", "r²SCAN DFPT permittivity and Born charges with their ground state (2 atoms, 9×9×9 k-mesh, 12×12×12 k-mesh for the field's response in a reduced basis): 43 s on 4 vCPUs (Intel Xeon).", "Together these used 4.3 vCPU-minutes."]}}